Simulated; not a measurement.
{"formula": "Ti6O", "space_group": "Cmmm", "property": "relaxed structure and formation energy", "method": {"name": "r²SCAN", "program": "dft", "known_error": "On alloys and other crystals with few anions or none in our tests, it missed measured formation enthalpies by 0.05 eV per atom and volumes by 1.5% on average. Its competing phases and elements may have used any of our builds. Put on one zero, their energies agreed within 0.13 meV per atom in nine of ten, but about one magnetic run in fifty ended in another state."}, "notes": ["A learned potential took the relaxation's first steps, and DFT finished it. No distortion of lower symmetry was looked for, except any that an order of spins or orbitals brings, so the crystal may be unstable against one.", "The hull is built from a list of measured and predicted phases of these elements, in the same method. Most of those were relaxed by a learned potential and then loosely by DFT, which in a few left the potential's cell as it was.", "In our tests the cohesive energies of 22 transition metals missed by 0.4 eV per atom on average, and a compound carries its elements' errors in proportion.", "The states at the Fermi level are averaged over about 0.1 eV.", "A label such as Ti1 counts that element's sites, in the structure's order.", "The formation energy is relative to ω-Ti (lower in r²SCAN than its usual form) and O₂ molecules."], "structure": {"cell": {"a": 4.456, "b": 8.171, "c": 5.747}, "sites": [["Ti", "2a", 0, 0, 0], ["Ti", "2d", 0, 0, 0.5], ["Ti", "8n", 0, 0.3256, 0.2534], ["O", "2b", 0.5, 0, 0]], "relaxed_in": "r²SCAN", "before_relaxation": {"source": "a calculated one from the Open Quantum Materials Database", "space_group": "Cmmm", "cell": {"a": 4.402, "b": 8.174, "c": 5.736}, "sites": [["Ti", "2a", 0, 0, 0], ["Ti", "2d", 0, 0, 0.5], ["Ti", "8n", 0, 0.3216, 0.2539], ["O", "2b", 0.5, 0, 0]]}}, "values": {"formation_energy_eV_per_atom": -0.864, "energy_above_hull_meV_per_atom": 22, "cohesive_energy_eV_per_atom": 5.28, "band_gap_eV": 0.0, "states_at_fermi_level_per_eV_per_atom": 0.7, "unenhanced_sommerfeld_coefficient_mJ_per_K2_per_mol_of_atoms": 1.66, "density_g_per_cm3": 4.81, "volume_Å3_per_atom": 14.95, "magnetic_order": "none", "dimensions_of_bonding": 3, "is_polar": false, "nearest_neighbours_Å": {"Ti–O": 2.04, "Ti–Ti": 2.55}, "neighbours": {"Ti1": "2 O at 2.23 Å (180° apart) and 14 Ti (2 at 2.87, 8 at 3.02 and 4 at 3.03 Å)", "Ti2": "14 Ti (2 at 2.87, 8 at 3.00 and 4 at 3.01 Å)", "Ti3": "1 O at 2.04 Å and 11 Ti at 2.55 to 3.03 Å", "O": "6 Ti (4 at 2.04 and 2 at 2.23 Å) [OTi₆ octahedron]"}, "lowest_mixture_of_other_formulas": [{"formula": "Ti3O", "space_group": "Cmmm", "share_of_atoms": 0.571, "formation_energy_eV_per_atom": -1.531, "structure_is_from": "our own calculations"}, {"formula": "Ti", "share_of_atoms": 0.429}], "energy_above_that_mixture_meV_per_atom": 11}, "measured": ["Measured on Ti6O (P-31m): volume 15.43 Å³/atom (diffraction)."], "notes_on_the_results": {"notes": ["The crystal lies 22 meV per atom above another structure of this formula, a measured one (COD 1529015) in space group P-31c. That structure has a formation energy of −0.886 eV per atom and 15.2 Å³ per atom, and is listed with 14 atoms in its primitive cell. On its own mesh of k-points, that structure's gap is zero in r²SCAN.", "The Ti₃O in the mixture lies 6 meV per atom below a measured form, which is in space group P-31c (COD 1529954).", "No lower state came from starting with parallel or opposed spins."]}, "run_times": {"relaxation_and_ground_state": ["The learned potential PET-MAD, first guess at the structure, which DFT may not use (7 atoms): 13 s on 4 vCPUs (Intel Xeon).", "r²SCAN single point, 9 runs (7 atoms): from 9 s (384 k-points, light settings) to 36 s (384 k-points, spin-polarised, light settings) on 4 vCPUs (AMD EPYC), summing to 2.7 min.", "r²SCAN single point, 3 runs (14 atoms, 192 k-points, spin-polarised, light settings): 9 to 14 s each on 16 vCPUs (AMD EPYC), summing to 32 s.", "r²SCAN relaxation (7 atoms, 384 k-points, 6 steps): 8 s on 16 vCPUs (AMD EPYC).", "r²SCAN single point with band energies (7 atoms, 480 k-points, bands at 315 k-points): 7 s on 16 vCPUs (AMD EPYC).", "Together these used 24 vCPU-minutes."]}}